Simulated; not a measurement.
{"formula": "Y3O3Se", "space_group": "R-3", "property": "electronic permittivity and Born charges", "method": {"name": "HSE06 perturbation theory, with the ions held, on the structure from r²SCAN", "program": "dft", "known_error": "In our tests of HSE06 on 19 crystals without moments, the electronic permittivity was typically 2% from the measured one, and at worst 35% too low."}, "notes": ["The indices and the reflectance, at normal incidence, hold well below the gap and above the vibrations, and the polarisability is by Clausius and Mossotti's relation. A single permittivity is a mean over directions, and the single index and the reflectance follow from the mean electronic permittivity. The principal indices are listed lowest first, and the birefringence is their spread.", "Tensors have x along a and y in the plane of a and b, and a Born tensor is that of the atom at its site's listed position, with a row for each direction of the field.", "The structure's stability wasn't tested in HSE06."], "caution": "Some of these results are doubtful; see the notes after them.", "structure": {"cell": {"a": 6.583, "c": 20.246}, "sites": [["Y", "18f", -0.0001, 0.3304, 0.4038], ["O", "18f", 0.0001, 0.3325, 0.6241], ["Se", "6c", 0, 0, 0.1667]], "relaxed_in": "r²SCAN", "starting_structure": "a calculated one from the Alexandria database"}, "values": {"electronic_permittivity": 6.23, "refractive_index": 2.5, "principal_refractive_indices": [2.431, 2.528, 2.528], "birefringence": 0.097, "reflectance_below_the_gap": 0.183, "electronic_polarisability_Å3_per_formula_unit": 19.2, "electronic_permittivity_tensor": [[6.39, 0, 0], [0, 6.39, 0], [0, 0, 5.91]], "born_charges_e": [{"site": "Y", "mean": 3.64, "tensor": [[3.47, 0, 0.01], [0, 3.54, -0.12], [0.18, -0.38, 3.93]]}, {"site": "O", "mean": -2.91, "tensor": [[-2.64, 0.19, 0.27], [0.19, -2.83, -0.23], [0.15, -0.22, -3.28]]}, {"site": "Se", "mean": -2.19, "tensor": [[-2.31, 0, 0], [0, -2.31, 0], [0, 0, -1.94]]}]}, "ground_state": {"method": "r²SCAN", "program": "dft", "energy_above_hull_meV_per_atom": 34, "magnetic_order": "none"}, "notes_on_the_results": {"notes": ["Where the gap without exact exchange is narrow or closed, as it is here, HSE06's electronic permittivity can be far off.", "The remaining notes are on the crystal's structure and ground state.", "At its size, the gap in r²SCAN is typically 20 to 40% too narrow, by our tests, and can be under half the real one."]}, "run_times": {"this_property": ["HSE06 single point (14 atoms, 50 k-points): 15 s on 16 vCPUs (AMD EPYC).", "HSE06 DFPT permittivity and Born charges with their ground state (14 atoms, 50 k-points, further k-points of its own for the field's response): 1.7 min on 32 vCPUs (Intel Xeon).", "Together these used 58 vCPU-minutes."]}}